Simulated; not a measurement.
{"formula": "Ba3P2Se8", "space_group": "P2_1/c", "property": "point defect", "of": {"defect": "interstitial Se"}, "method": {"name": "DD-RSH-CAM supercell at one k-point, with the atoms held where r²SCAN+rVV10 left them after a search in PBEsol, and corrected for its size", "program": "VASP 6.6.1, with our DFT code for the band gap and the permittivities, and pydefect 0.10.1 for the correction"}, "notes": ["Charges from +2 to −2 were calculated, in a supercell of 104 atoms whose images lie 13.8 Å apart. There, at one mean-value k-point, away from Γ, VASP relaxed 16 defect structures with PBEsol, and then, with r²SCAN+rVV10, the best at each charge that the defect held. A relaxation stops, often at its first step in the second functional, once it is predicted to gain under 4 meV more in the first or 8 meV in the second, and that gain is counted. One that runs out of steps may have up to 50 meV left. The size correction (after Kumagai and Oba) uses a static permittivity of 11.2 to 13.6 by axis.", "Only its likeliest places were calculated, so a lower one may have been missed. Only the nearest neighbours are listed, so longer bonds may be left out.", "The remaining notes are on the crystal's structure and ground state.", "The gap in r²SCAN+rVV10 is typically 20 to 30% too narrow, by our tests."], "caution": "The crystal's structure or ground state is in some doubt; see the notes after the results.", "values": {"host_band_gap_eV": 2.45, "stable_charges": [2, 0, -2], "transition_levels": [{"charges": "+2/0", "above_valence_band_eV": 0.68, "below_conduction_band_eV": 1.77}, {"charges": "0/-2", "above_valence_band_eV": 2.0, "below_conduction_band_eV": 0.45}]}, "structure": {"cell": {"a": 18.019, "b": 6.888, "c": 12.241, "beta": 89.69}, "sites": [["Ba", "4e", 0.0783, 0.0083, 0.1478], ["Ba", "4e", 0.2545, 0.0682, 0.4719], ["Ba", "4e", 0.4231, 0.516, 0.3271], ["P", "4e", 0.1389, 0.5459, 0.3326], ["P", "4e", 0.3619, 0.0206, 0.1673], ["Se", "4e", 0.0695, 0.716, 0.8975], ["Se", "4e", 0.0908, 0.2309, 0.8927], ["Se", "4e", 0.1248, 0.5472, 0.1537], ["Se", "4e", 0.2486, 0.5856, 0.409], ["Se", "4e", 0.2513, 0.1429, 0.2005], ["Se", "4e", 0.3781, 0.7345, 0.0913], ["Se", "4e", 0.4199, 0.0098, 0.326], ["Se", "4e", 0.421, 0.2345, 0.0646]], "relaxed_in": "r²SCAN+rVV10", "starting_structure": "a calculated one from the Materials Project"}, "ground_state": {"method": "r²SCAN+rVV10", "program": "our DFT code", "energy_above_hull_meV_per_atom": 7, "magnetic_order": "none"}, "notes_on_the_results": {"notes": ["VASP then ran DD-RSH-CAM on six of the defect's structures and on the perfect cell, with the atoms held. Those are the states that were stable in r²SCAN or might become so, and the hybrid hasn't tested any other charge. The valence-band top is the perfect cell's highest level, moved by r²SCAN's step from its k-point to the true top, and the gap of 2.5 eV is DD-RSH-CAM's by our DFT code. DD-RSH-CAM's share of exact exchange falls from 100% at short range to 17% at long range, which is the inverse of the crystal's electronic permittivity, and is half way between at 0.4 Å.", "As the Fermi level rises through the gap, the defect's charge goes from +2 to 0, then −2. (+2/0) lies 0.68 eV above the valence-band top and 1.77 eV below the conduction-band bottom. It takes more than one electron at once (negative U), and there the charge +1 lies 0.11 eV higher. (0/−2) lies 2.00 eV above the valence-band top and 0.45 eV below the conduction-band bottom. It takes more than one electron at once (negative U), and there the charge −1 lies 0.56 eV higher.", "Counting from the valence-band top, the study from r²SCAN+rVV10's energies, in HSE06's gap of 2.0 eV, has (+2/0) at 0.37 eV; (0/−2) at 1.56 eV. That puts (+2/0) 1.66 eV and (0/−2) 0.47 eV below HSE06's conduction-band bottom.", "At a charge of −2, it has 1 P at 2.33 Å and 1 Ba at 3.31 Å, and 3 Se atoms have moved 0.6 to 0.8 Å away from it. At a charge of 0, it has 1 Se at 2.39 Å. At a charge of +2, it has 4 Se at 2.57 to 2.76 Å.", "The remaining notes are on the crystal's structure and ground state.", "Learned potentials relaxed some other structures of this formula and put them higher, and DFT didn't calculate them, so one may still be lower."], "on_the_method": {"known_error": "This sort of defect wasn't checked systematically, but donors' levels deeper than 0.1 eV were 0.4 eV from measured ones on average, and anion vacancies' 0.2 eV."}}, "run_times": {"this_property": ["Our DFT code, r²SCAN DFPT permittivity and Born charges with their ground state (52 atoms, 12 k-points, further k-points of its own for the field's response): 3.9 min on 16 vCPUs (AMD EPYC).", "Our DFT code, RPA@r²SCAN dielectric matrix at one q-point with its ground state (52 atoms, 2 k-points, 6,338 empty bands, 100 eV screening cutoff): 69 min on 16 vCPUs (AMD EPYC).", "Our DFT code, DD-RSH-CAM single point (52 atoms, 4 k-points): 8.9 min on 32 vCPUs (AMD EPYC).", "Our DFT code, r²SCAN single point, 2 runs (52 atoms): 12 s (8 k-points) and 31 s (30 k-points) on 16 vCPUs (AMD EPYC).", "Our DFT code, r²SCAN single point with band energies, 3 runs (52 atoms): from 19 s (8 k-points, bands at 5 k-points) to 51 s (8 k-points, bands at 32 k-points) on 16 vCPUs (AMD EPYC), summing to 1.7 min.", "Our DFT code, HSE06 single point (52 atoms, 4 k-points): 7.3 min on 32 vCPUs (AMD EPYC).", "Our DFT code, r²SCAN DFPT Γ-point phonons, permittivity and Born charges with their ground state (52 atoms, 12 k-points, further k-points of its own for the field's response): 15 min on 16 vCPUs (AMD EPYC).", "pydefect, finite-size charge corrections, 31 runs: 2 to 8 s each on 4 vCPUs, summing to 86 s.", "Its runs, timed or not, include those on the perfect crystal, and the semilocal search for the defect's structures."]}}